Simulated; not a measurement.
{"formula": "Ba6Bi3O", "space_group": "Cmc2_1", "property": "surface energy and work function", "of": {"face": "(1 1 0)", "termination": "Ba, with Bi at 0.27 Å and Ba at 0.42 Å beneath it as cut"}, "method": {"name": "r²SCAN+rVV10 on a slab", "program": "dft", "known_error": "In our r²SCAN tests on four faces of Fe and Ni, work functions were 0.25 to 1.0 eV too low, and Fe's mean surface energy matched measurement; other magnets' are untested."}, "notes": ["The slab was started in the crystal's magnetic order, and no other was tried at the face.", "The surface stress is rough: in our test on one face of a metal, it went from 0.8 to 1.9 N/m with the mesh and the thickness.", "The cut breaks 7.0 Ba–Bi (3.54 to 3.63 Å) and 4.6 Ba–Ba (4.15 to 4.36 Å) bonds per nm², for the two new faces together.", "The slab is bare and stoichiometric. A learned potential (PET-OMat) chose its cut and starting positions, from which r²SCAN+rVV10 relaxed it, with its middle held. A reconstruction may have been missed, and no other thickness was tried.", "The values leave out spin–orbit coupling.", "The remaining notes are on the crystal's structure and ground state.", "r²SCAN+rVV10 can give a metal moments that are too large, or that the real one lacks, and can choose the wrong order."], "caution": "The crystal's structure or ground state is in some doubt; see the notes after the results.", "values": {"surface_energy_J_per_m2": 0.45, "work_function_eV": 2.61, "tensile_surface_stress_averaged_over_directions_N_per_m": 0.2, "outer_atoms_move_out_from_slab_middle_A": {"Ba": -0.08}}, "structure": {"cell": {"a": 13.512, "b": 16.732, "c": 8.026}, "sites": [["Ba", "4a", 0, 0.0478, 0], ["Ba", "4a", 0, 0.2126, 0.4359], ["Ba", "8b", 0.1459, 0.2569, 0.9859], ["Ba", "8b", 0.1534, 0.4836, 0.4377], ["Bi", "4a", 0, 0.3767, 0.7173], ["Bi", "8b", 0.1783, 0.105, 0.6691], ["O", "4a", 0, 0.1859, 0.1195]], "relaxed_in": "r²SCAN+rVV10", "starting_structure": "a calculated one from the Alexandria database", "slab": {"atoms": 20, "thickness_A": 10.5, "surface_cell": {"a": 8.03, "b": 10.75, "gamma": 90.0}}}, "ground_state": {"method": "r²SCAN+rVV10", "program": "dft", "energy_above_hull_meV_per_atom": 120, "magnetic_order": "ferromagnetic", "kind_of_order_is_decided_in_this_method": false}, "notes_on_the_results": {"notes": ["Another cut of this face gives 0.56 J/m².", "The remaining notes are on the crystal's structure and ground state.", "The magnetic order is undecided, since a rougher run with opposed spins, which are slight within the atomic spheres, ended near or below parallel spins and wasn't followed up."]}, "run_times": {"this_property": ["The learned potential PET-OMat, first guess at the structure, which DFT may not use (20 atoms): 10 s on 4 vCPUs (AMD EPYC).", "The learned potential PET-OMat, screening and relaxations of candidate slabs, 3 runs (at most 96 atoms): from 32 s (1 face) to 4.7 min (13 faces) on 16 vCPUs, summing to 6.9 min.", "r²SCAN+rVV10 relaxation in a fixed cell, 2 runs (60 atoms, 8 k-points, spin-polarised, cell with vacuum, 6 steps): 10 to 16 min each on 32 vCPUs (AMD EPYC).", "r²SCAN+rVV10 relaxation in a fixed cell, 6 runs (spin-polarised, cell with vacuum): from 1.9 min (20 atoms, 20 k-points, 5 steps) to 3.7 min (40 atoms, 15 k-points, 6 steps) on 16 vCPUs (AMD EPYC), summing to 17 min.", "r²SCAN+rVV10 single point, 3 runs (60 atoms, 18 k-points, spin-polarised, cell with vacuum): 7.5 to 11 min each on 32 vCPUs (AMD EPYC), summing to 29 min.", "r²SCAN+rVV10 single point, 7 runs (spin-polarised): from 94 s (20 atoms, 42 k-points, cell with vacuum) to 5.7 min (20 atoms, 270 k-points) on 16 vCPUs (AMD EPYC), summing to 23 min.", "Together these used 42 vCPU-hours.", "These runs were for 6 cuts of its faces together."]}}